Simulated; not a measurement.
{"material": "amorphous Sb₂₀Si₁₃Te₃₅Se₃₂", "nominal_atomic_percent": {"Sb": 20.0, "Se": 32.0, "Si": 13.0, "Te": 35.0}, "how_its_cells_were_made": "A learned potential (a NEP) cooled 6 melts of about 100 atoms (starting temperature 1200 K) at 0.7 K/ps, under 0.3 GPa, and another, PET-MAD, annealed them. VASP, in r²SCAN+rVV10 without spin, then relaxed each glass's atoms and volume at 0 K. The melts were cooled under a load, which was chosen to bring six trial glasses near their measured densities. So fast a quench leaves more disorder than a real glass has, and the composition may really crystallise or unmix.", "cell": "Number 1 of 6. One cell's values scatter about the glass's.", "atoms_in_the_cell": {"Sb": 20, "Se": 32, "Si": 13, "Te": 35}, "structure": {"method": "A learned potential's quench, last relaxed in r²SCAN+rVV10 by our DFT code.", "cubic_cell_side_angstrom": 15.068, "positions_angstrom": {"Sb": [[3.25, 0.89, 1.33], [6.99, 3.74, 1.89], [3.3, 9.61, 8.96], [14.83, 7.65, 11.93], [11.97, 1.93, 10.18], [11.36, 5.32, 13.75], [4.13, 11.92, 0.4], [13.58, 11.53, 5.4], [3.74, 7.99, 2.15], [13.9, 8.31, 3.52], [10.61, 9.77, 4.8], [3.73, 6.66, 6.5], [0.84, 13.14, 12.17], [13.96, 13.23, 9.13], [7.11, 14.95, 12.46], [10.67, 13.96, 7.33], [7.09, 9.37, 1.19], [9.14, 8.28, 11.66], [7.12, 14.63, 7.11], [10.82, 10.46, 1.03]], "Se": [[0.06, 12.31, 14.47], [8.89, 7.99, 4.06], [4.73, 0.55, 6.89], [9.38, 8.63, 14.97], [13.13, 4.18, 9.29], [11.09, 13.9, 4.75], [5.2, 12.51, 9.02], [13.46, 14.93, 1.11], [0.07, 3.32, 1.55], [7.33, 2.49, 12.8], [5.45, 7.51, 0.29], [8.78, 5.12, 14.61], [12.03, 11.81, 8.17], [11.65, 2.45, 2.83], [11.83, 6.15, 1.92], [8.91, 11.24, 6.2], [3.4, 12.29, 12.25], [4.91, 0.61, 11.25], [5.4, 2.42, 3.58], [8.43, 1.7, 1.2], [1.71, 3.28, 9.59], [13.96, 5.05, 4.78], [7.29, 14.22, 4.51], [14.35, 1.54, 11.42], [10.31, 4.61, 5.07], [2.23, 14.43, 9.29], [14.87, 1.42, 4.41], [2.3, 3.96, 4.97], [1.67, 0.67, 14.25], [1.87, 13.87, 2.29], [5.02, 8.81, 7.18], [11.55, 8.02, 6.48]], "Si": [[3.99, 13.72, 10.6], [12.05, 4.61, 3.54], [3.73, 13.74, 7.69], [4.06, 4.26, 3.51], [0.33, 3.55, 3.82], [3.15, 5.05, 9.66], [8.98, 2.88, 14.36], [10.86, 11.98, 11.96], [14.81, 3.63, 10.71], [9.08, 12.82, 4.53], [13.77, 1.7, 2.43], [9.82, 6.74, 5.74], [0.54, 14.28, 0.5]], "Te": [[10.64, 5.97, 11.06], [8.22, 6.27, 7.62], [6.57, 11.16, 14.19], [8.53, 1.95, 6.73], [12.93, 8.63, 13.84], [1.44, 9.16, 0.55], [3.14, 4.83, 1.22], [0.1, 10.94, 10.55], [5.03, 9.35, 11.23], [8.72, 2.74, 9.37], [0.37, 13.59, 6.06], [6.15, 6.91, 10.69], [14.82, 4.95, 12.89], [1.4, 8.35, 4.72], [5.53, 6.21, 4.28], [11.33, 2.44, 13.62], [15.03, 9.47, 6.78], [12.51, 13.86, 11.55], [8.79, 15.01, 10.18], [5.13, 3.47, 14.8], [1.75, 7.11, 9.05], [2.23, 8.42, 13.08], [11.74, 9.64, 11.4], [10.7, 12.68, 14.36], [2.74, 12.23, 5.93], [8.48, 8.74, 8.89], [8.66, 11.94, 10.8], [12.67, 0.84, 7.6], [4.27, 5.22, 11.88], [14.37, 11.0, 2.72], [14.5, 7.07, 1.09], [5.48, 14.34, 0.71], [4.71, 10.61, 2.91], [8.73, 12.11, 2.16], [4.84, 4.46, 7.91]]}}, "density": {"method": "The volume that VASP's r²SCAN+rVV10 gave after the learned potential's quench.", "known_error": "It was about 4% under the measured density in 32 chalcogenide glasses and films.", "g_per_cm3": 4.75}, "thermal_conductivity": {"method": "Calculated by the harmonic theory of Allen and Feldman, in r²SCAN+rVV10 without spin, by our plane-wave PAW DFT code. That relaxed the cell's atoms again at its volume, to 0.003 eV/Å, and found its force constants by perturbation theory, at 300 eV and Γ. They were interpolated to 4×4×4 wavevectors, with the long-ranged forces of the Born charges. A mode's diffusivity sums its couplings to the others by the heat flux, and we gave that sum's delta function a Gaussian's standard deviation of 0.35 meV, which is four spacings of the lower half of the modes. The modes have Bose–Einstein statistics, and the structure is frozen at every temperature. Anharmonicity, the long free paths of sound waves, any electrons' heat and a film's interfaces are left out.", "known_error": "It usually reads low, and it failed its check on changes. For about 35 chalcogenide glasses and films at room temperature, it gave a median of about 0.75 of the measured value, and 0.6 to 1.15 for eight in ten. Most bulk selenides read about 0.7, as did Ge₂Sb₂Te₅, the best-measured film, while one laboratory's films and two Te-rich glasses mostly read high. It followed the changes among bulk Ge–Ga–Se glasses, but among like tellurides it did worse than assuming none. Other temperatures are unchecked, and many such glasses soften or crystallise below 600 K.", "cautions": ["Some of these results are doubtful; see the notes after them."], "at_300_k_w_per_m_k": 0.124, "along_x_y_and_z_at_300_k_w_per_m_k": [0.129, 0.118, 0.126], "by_temperature_w_per_m_k": {"100 K": 0.115, "150 K": 0.12, "200 K": 0.122, "250 K": 0.123, "300 K": 0.124, "400 K": 0.125, "500 K": 0.125, "600 K": 0.125}, "notes_on_the_results": {"cautions": ["In this cell, some interpolated modes away from Γ are imaginary, and are left out."]}}, "dielectric_response": {"method": "Perturbation theory in r²SCAN+rVV10 by our DFT code, on one shifted k-point, with the ions' part from the harmonic modes at Γ. One soft mode can dominate that part in a cell.", "known_error": "These weren't checked against measurements, and defect levels in a quenched cell's gap can inflate them. In 99 chalcogenide cells the electronic constant was a median 6% above that of a method in VASP, and the static one 9%. In this cell, the program warned that the k-points may be too few for this response.", "electronic_dielectric_constant": 9.63, "static_dielectric_constant": 17.4, "mean_born_charges_e": {"Sb": 2.9, "Se": -1.69, "Si": 2.38, "Te": -1.0}}, "run_times": ["r²SCAN+rVV10 relaxation, perturbation theory with a field and Allen–Feldman sums in our DFT code (100 atoms): 2,669 s on 16 vCPUs (AMD EPYC)."]}